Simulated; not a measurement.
{"formula": "Ag2ZnGeS4", "space_group": "I-4", "property": "point defect", "of": {"defect": "Ag vacancy", "site": ["Ag", "2c", 0, 0.5, 0.25]}, "method": {"name": "r²SCAN supercell at one k-point, searched from several starting structures in PBEsol, corrected for its size, and set against HSE06's band edges", "program": "VASP 6.6.1, with our DFT code for the band edges and the permittivity, and pydefect 0.10.1 for the correction", "known_error": "This sort of defect wasn't checked systematically, but donors' levels deeper than 0.1 eV were 0.4 eV from measured ones on average, and anion vacancies' 0.6 eV; formation energies were 0.5 eV off for Schottky and Frenkel pairs, nearly all in halides, and a like calculation of neutral oxygen vacancies was 0.8 eV off."}, "notes": ["Charges from +1 to −1 were calculated, in a supercell of 48 atoms whose images lie 10.5 Å apart. There, at one mean-value k-point, away from Γ, VASP relaxed nine defect structures with PBEsol, and then, with r²SCAN, the best at each charge that the defect held. A relaxation stops, often at its first step in the second functional, once it is predicted to gain under 4 meV more in the first or 8 meV in the second, and that gain is counted. One that runs out of steps may have up to 50 meV left. The size correction (after Kumagai and Oba) uses a static permittivity of 9.1 to 9.2 by axis. Of two sites it is on the one that is lowest at a charge of −1, by 0.09 eV in PBEsol. Its other charges were started only there, and on another site its levels may differ.", "Only the nearest neighbours are listed, so longer bonds may be left out.", "The remaining notes are on the crystal's structure and ground state.", "r²SCAN puts Cu's and Ag's filled d levels too high, so such a compound's gap is typically 0.6 to 1.1 eV too narrow, and can close."], "values": {"host_band_gap_eV": 2.16, "stable_charges": [0, -1], "transition_levels": [{"charges": "0/-1", "above_valence_band_eV": 0.12, "below_conduction_band_eV": 2.04, "kind": "shallow acceptor"}], "formation_energy_with_fermi_level_at_valence_band_top_eV": {"+1": 1.19, "0": 1.11, "-1": 1.23}, "formation_energy_with_fermi_level_in_mid_gap_eV": 0.15, "growth_for_these_energies": {"favours_the_defect": "most", "chemical_potentials_from_elements_at_0_K_eV": {"Ag": -0.36}, "in_equilibrium_with": ["elemental S", "solid ZnS from the Materials Project", "solid GeS₂ from the Materials Project"]}, "opposite_growth": {"chemical_potentials_from_elements_at_0_K_eV": {"Ag": 0.0}, "in_equilibrium_with": ["elemental Ag"], "adds_to_formation_energy_eV": 0.36}}, "structure": {"cell": {"a": 5.743, "c": 10.414}, "sites": [["Ag", "2a", 0, 0, 0], ["Ag", "2c", 0, 0.5, 0.25], ["Zn", "2b", 0, 0, 0.5], ["Ge", "2d", 0, 0.5, 0.75], ["S", "8g", 0.2101, 0.2598, 0.6275]], "relaxed_in": "r²SCAN", "starting_structure": "a calculated one from the Materials Project"}, "ground_state": {"method": "r²SCAN", "program": "our DFT code", "energy_above_hull_meV_per_atom": 0, "magnetic_order": "none"}, "notes_on_the_results": {"notes": ["Aligned by the mean electrostatic potential, HSE06's valence-band top lies 0.48 eV below r²SCAN's, and its conduction-band bottom 0.22 eV above r²SCAN's, whose gap is 1.45 eV with the supercell's settings. Unless it is said below, a deep level stays put while those edges move, so its depth changes by that edge's shift.", "The level (0/−1) is shallow: no deeper state of its hole was found by a search that began in PBEsol, and a hydrogen-like model with a calculated band mass of 0.72 free-electron masses binds it by roughly 0.12 eV. No positive state was found to be stable in the gap (though +1 misses by only 0.09 eV).", "At a charge of −1, its 4 nearest S (at first 2.57 Å away) move about 0.1 Å inwards.", "At a charge of +1 it or the atoms near it can rearrange, but the best such structure that was found misses being stable by 0.09 eV where it comes nearest: one S atom nearby moves 1.1 Å, and then has 1 S at 2.08 Å and 1 Ge at 2.39 Å, while one other S atom moves 0.9 Å.", "With the Fermi level less than 0.93 eV below the conduction-band bottom its energy is below zero, so it would form until it had pushed the Fermi level back."]}, "run_times": {"this_property": ["Our DFT code, r²SCAN single point (8 atoms, 4×4×4 k-mesh): 9 s on 4 vCPUs (Intel Xeon Platinum 8375C).", "Our DFT code, HSE06 single point with band energies (8 atoms, 5×5×5 k-mesh, bands at 2 k-points): 73 s on 16 vCPUs (AMD EPYC).", "Our DFT code, r²SCAN single point with band energies (8 atoms, 5×5×5 k-mesh, bands at 4 k-points): 8 s on 4 vCPUs (AMD EPYC).", "Our DFT code, r²SCAN DFPT Γ-point phonons, permittivity and Born charges with their ground state (8 atoms, 128 k-points, further k-points of its own for the field's response): 2.9 min on 4 vCPUs (Intel Xeon Platinum 8375C).", "pydefect, finite-size charge corrections, 10 runs: 2 to 3 s each on 4 vCPUs, summing to 22 s.", "Its runs, timed or not, include those on the perfect crystal, and any on an element, but not those behind its hull of competing phases."]}}